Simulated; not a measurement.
{"step": "CH3CH(CH3)CH3* → CH3CH(CH2)CH3* + H*", "abbreviations": {"CH3CH(CH2)CH3": "isobutyl, C4H9"}, "face": "η₂-CuAl(001)", "about": "Part of a network of reactions for the thermal atomic layer deposition of CuAl on itself. The slab was cut from the crystal at rev-vdW-DF2's lattice (a = 12.064, b = 4.085, c = 6.914 Å), and is 11.3 Å thick, with its lowest 70% of atoms held and Al and Cu outermost. That cell is monoclinic, with β = 124.9°. In rev-vdW-DF2 it had the lowest surface energy of 43 endings of 6 low-index faces that aren't polar, each in its smallest cell, at chemical potentials midway between those of the film's equilibria with its two neighbouring solids. In rev-vdW-DF2's tests of this slab with Cl, CO and an adatom, a finer k-mesh than the energies' moved an energy of adsorption by up to 0.02 eV (1.6%), a wider cell (where the site was the same) by 0.01 eV (1.1%), and more held layers by 0.05 eV (3.6%), where the percentages are of those energies' mean size. The film is taken to be this form of the crystal, though it may grow in another, or be amorphous.", "method": "Plane-wave PAW DFT in our DFT code. rev-vdW-DF2 made the structures and vibrations, from starts that learned potentials proposed, and r²SCAN+rVV10, optB88-vdW and RPBE are single points on those structures. optB88-vdW is close kin to rev-vdW-DF2, so their agreement shows little, and RPBE has no dispersion, so it binds large fragments too weakly. A star marks what is adsorbed. Each fragment is alone in its cell on a clean face, where a film that grows is crowded and rough. Energies are electronic, with no zero-point energy unless they say so. The slab is Al60Cu55, with its lowest 80 atoms held, in a cell of 1.23 nm² by 30 Å, with a dipole correction. Its k-mesh is 2×2 shifted for structures and 3×3 shifted for energies, which are extrapolated from a Gaussian smearing of 0.2 eV. Each energy had a search for lower electronic states. rev-vdW-DF2's also tested for a magnet, and the other methods have spin only where it found one. Wavenumbers are with the slab held still, so by the reduced mass the stretch of a bond to one of its atoms is too low, by up to about half where that atom is much the lighter. Reactants and products are each at their lowest found, and apart, from runs that aren't among those timed here. Free molecules and solids were relaxed in rev-vdW-DF2 too, in cells and meshes of their own, and each method has one cutoff for them and the slab. Atoms count as bonded within 1.22 times the sum of their covalent radii plus 0.1 Å, and hollows of different stacking aren't told apart.", "search": "The learned potential PET-MAD began 18 scans and 40 guesses with the bonds half made, and refined the lowest, which it also tried at 24 other places. Another learned potential climbed from 32 copies of the lowest tops. DFT tried 4 of the lowest paths, and a lower one may exist. Moves between sites and conformers are taken to be faster than the step. One calculator jumped between all these structures, which is the likely cause of any warning on its trajectory's energy.", "known_errors": ["Against 15 barriers of small molecules on Ru, Rh, Ir and NiAl, derived from measurements (three are those of functionals that match molecular beams, one of them RPBE), the mean absolute error was 0.41 eV (46% of the mean size) in rev-vdW-DF2, 0.50 (55%) in r²SCAN+rVV10, 0.35 (39%) in optB88-vdW and 0.16 (18%) in RPBE. On average rev-vdW-DF2 put the 7 from the gas 0.56 eV (77%) too low, the 5 splittings on the surface 0.29 eV (31%) too low and the 3 recombinations 0.28 eV (22%) too high. In rev-vdW-DF2, 29 differences between them of over 0.2 eV (0.87 on average) were 58% off, and 86% had the right sign. So rev-vdW-DF2 missed our pass mark (0.2 eV and 25%, with differences under 50% off and 85% right in sign). RPBE met it. Trends between faces are barely tested. No measured case had a halogen, a precursor or a large ligand, or was on Mo or a silicide.", "A random 162 steps were searched again on PET-MAD alone, about three times as hard and from another seed. In rev-vdW-DF2 its top was over 0.1 eV lower (about 14% of a typical barrier) in 24, and that much higher in 11. Only 10 of the lower ones were converged saddles that lead to the products, and those were at most 0.5 eV lower.", "As a test of the program alone, VASP made r²SCAN+rVV10 single points on the same structures for 1099 steps of smaller fragments without spin. Its barriers differed from our DFT code's by a mean 0.004 eV (0.6% of their mean size), and by at most 0.03."], "outcome": "The top is a saddle that was converged on DFT's forces, with a negative curvature along its mode. DFT relaxations from its two sides gave the structures before and after it. Those could stop at 0.05 eV/Å, so either may be a shelf and no true minimum.", "top_above_the_reactants_eV": {"rev-vdW-DF2": 1.42, "r²SCAN+rVV10": 1.44, "optB88-vdW": 1.47, "RPBE": 1.64, "range": "0.22 eV, 15% of their mean size (0.05 eV without RPBE)"}, "top_above_the_free_molecule_eV": {"rev-vdW-DF2": 1.02, "r²SCAN+rVV10": 1.03, "optB88-vdW": 0.99, "RPBE": 1.81, "range": "0.82 eV, 68% of their mean size (0.04 eV without RPBE)", "signs": "agree"}, "reaction_energy_eV": {"rev-vdW-DF2": -0.01, "r²SCAN+rVV10": 0.06, "optB88-vdW": -0.1, "RPBE": 0.2, "range": "0.30 eV, of values near zero (0.16 eV without RPBE)", "signs": "differ"}, "rates": {"about": "By transition-state theory, at kT/h over the highest in free energy of the top and the two sides, with no tunnelling, diffusion or count of equivalent paths. Where two fragments meet, a constant is per site, and is to be multiplied by both coverages. The adsorbate's atoms vibrate harmonically on a rigid slab, with imaginary modes and those under 50 cm⁻¹ raised to that, which understates the entropy of what is loosely bound.", "°C": [200, 300, 400], "forward": {"rev-vdW-DF2_zero_point_change_to_the_top_eV": -0.17, "rev-vdW-DF2_prefactor_over_the_top_at_300_°C_per_s": "6.2e+11", "log10_rate_constant_per_s": {"rev-vdW-DF2": [-1.5, 0.8, 2.5], "r²SCAN+rVV10": [-1.8, 0.6, 2.3], "optB88-vdW": [-2.1, 0.3, 2.1], "RPBE": [-3.9, -1.1, 0.8], "range": [2.4, 1.9, 1.7], "range_without_RPBE": [0.6, 0.5, 0.4]}}, "backward": {"rev-vdW-DF2_zero_point_change_to_the_top_eV": -0.02, "rev-vdW-DF2_prefactor_over_the_top_at_300_°C_per_s": "9.2e+12", "log10_rate_constant_per_s": {"rev-vdW-DF2": [-2.1, 0.6, 2.5], "r²SCAN+rVV10": [-1.5, 1.0, 2.8], "optB88-vdW": [-3.6, -0.7, 1.4], "RPBE": [-2.1, 0.5, 2.4], "range": [2.1, 1.7, 1.4], "range_without_RPBE": [2.1, 1.7, 1.4]}}, "from_the_gas": {"about": "Of an ideal gas that is trapped at every collision, and then either leaves or takes this step, on 15 sites a nm².", "collisions_per_site_and_s_at_10_Pa": [11000.0, 9600.0, 8900.0], "log10_chance_per_collision": {"rev-vdW-DF2": [-12.9, -11.1, -9.9], "r²SCAN+rVV10": [-13.0, -11.2, -9.9], "optB88-vdW": [-12.6, -10.9, -9.6], "RPBE": [-21.3, -18.0, -15.7], "range": [8.7, 7.1, 6.1], "range_without_RPBE": [0.4, 0.3, 0.3]}}}, "in_rev-vdW-DF2": {"apart": {"CH3CH(CH3)CH3*": "no bond to the slab", "CH3CH(CH2)CH3*": "C to 1 Al", "H*": "H to 1 Al"}, "along_the_path": {"before": {"eV_against_the_top_on_the_structures_mesh": -1.41, "parting_C1–H2_Å": 1.1, "bonded": "no bond to the slab"}, "top": {"eV_against_the_top_on_the_structures_mesh": 0.0, "parting_C1–H2_Å": 1.59, "bonded": "C to 1 Al; H to 1 Al and 1 Cu"}, "after": {"eV_against_the_top_on_the_structures_mesh": -1.07, "parting_C1–H2_Å": 3.37, "bonded": "C to 1 Al; H to 1 Al and 1 Cu"}}, "at_the_top": {"bonds_to_the_slab_Å": {"C1–Al(s)": [2.21], "H2–Al(s)": [1.75], "H2–Cu(s)": [1.84]}, "own_bonds_Å": {"C1–C5": 1.52, "C5–C7": 1.53, "C5–C11": 1.53}, "bader_charge_e": -0.59, "bader_charges_e": {"C1": -0.42, "C5": 0.08, "C7": 0.02, "C11": 0.02}, "work_function_eV": {"clean": 4.09, "with_it": 3.85}, "d_band_centre_of_the_bonded_atoms_when_clean_eV": -3.45, "largest_move_of_a_slab_atom_Å": 0.17, "wavenumbers_cm-1": "1220i 42 53 75 110 147 221 239 288 360 384 479 604 739 820 892 934 940 993 1020 1105 1157 1170 1267 1277 1346 1361 1371 1428 1429 1434 1446 1451 2691 2882 2922 2925 2986 2988 2989 2994 3001", "structure_Å": "C1 0.00 0.00 2.28; H2 -1.22 -0.38 1.33; H3 1.10 0.04 2.18; H4 -0.22 -0.83 2.97; C5 -0.55 1.34 2.74; H6 -0.82 1.93 1.82; C7 0.48 2.16 3.51; H8 0.78 1.64 4.43; H9 0.08 3.15 3.79; H10 1.39 2.33 2.90; C11 -1.85 1.18 3.54; H12 -1.64 0.66 4.49; H13 -2.59 0.57 2.99; H14 -2.30 2.15 3.77; Al(s) 0.07 -0.61 0.16; Cu(s) -2.44 -0.80 0.02"}}, "notes": ["In RPBE the reactant lies above the free molecule at this structure, so that method's rates here mean little.", "No barrier was sought between the gas and its adsorbed state."], "run_times": ["a search for a fragment's poses with the learned potential PET-MAD (129 atoms): 985 s on 16 vCPUs (Intel Xeon).", "a search for a step's saddles with the learned potential PET-MAD (129 atoms): 933 s on 16 vCPUs (AMD EPYC).", "rev-vdW-DF2 search for a saddle and its ends in our DFT code, with the learned potential PET-MAD choosing the steps, 2 runs (129 atoms): 813 to 1,368 s each on 16 vCPUs (AMD EPYC).", "rev-vdW-DF2 relaxation of a slab in our DFT code (115 atoms): 109 s on 16 vCPUs (Intel Xeon).", "rev-vdW-DF2 single point on a slab in our DFT code, with a search for lower electronic states, 3 runs (115 to 129 atoms): 36 to 782 s each on 16 vCPUs (AMD EPYC).", "r²SCAN+rVV10 single point on a slab in our DFT code, with a search for lower electronic states, 2 runs (115 to 129 atoms): 228 to 612 s each on 16 vCPUs (AMD EPYC, Intel Xeon).", "optB88-vdW single point on a slab in our DFT code, with a search for lower electronic states, 2 runs (115 to 129 atoms): 65 to 135 s each on 16 vCPUs (AMD EPYC, Intel Xeon).", "RPBE single point on a slab in our DFT code, with a search for lower electronic states, 2 runs (115 to 129 atoms): 81 to 85 s each on 16 vCPUs (AMD EPYC, Intel Xeon).", "searches for saddles and their ends with a learned potential, and not DFT (129 atoms): 17 s on one shared H100.", "rev-vdW-DF2 force constants of an adsorbate by finite differences in our DFT code, 3 runs (129 atoms): 626 to 1,186 s each on 16 vCPUs (AMD EPYC, Intel Xeon)."]}